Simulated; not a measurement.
{"formula": "LaRhSn2", "space_group": "Cmcm", "property": "relaxed structure and formation energy", "method": {"name": "r²SCAN", "program": "dft", "known_error": "On alloys and other crystals with few anions or none in our tests, it missed measured formation enthalpies by 0.05 eV per atom and volumes by 1.5% on average."}, "notes": ["A learned potential took the relaxation's first steps, and DFT finished it. No distortion of lower symmetry was looked for, except any that an order of spins or orbitals brings, so the crystal may be unstable against one.", "The values with spin–orbit coupling rest on a further run, with no atom moved. All the others leave it out.", "The hull is built from a list of measured and predicted phases of these elements, in the same method. Most of those were relaxed by a learned potential and then loosely by DFT, which in a few left the potential's cell as it was.", "In our tests the cohesive energies of 22 transition metals missed by 0.4 eV per atom on average, and a compound carries its elements' errors in proportion.", "The states at the Fermi level are averaged over about 0.1 eV.", "A label such as Sn1 counts that element's sites, in the structure's order.", "The formation energy is relative to double hcp La, fcc Rh and grey Sn.", "The relaxed crystal is itself among the listed phases, one from the Materials Project.", "r²SCAN puts grey tin, the reference for Sn, about 0.1 eV per atom too far below white tin, the metal (against the real difference in Mehl et al., arXiv:2010.07168). So a metal's formation energy can be about 0.1 eV too high for each Sn atom, as our fit to measured intermetallics also finds, with a wide scatter. That changes its energy above the hull only where elemental Sn is a competing phase."], "structure": {"cell": {"a": 4.588, "b": 18.796, "c": 4.623}, "sites": [["La", "4c", 0, 0.1118, 0.25], ["Rh", "4c", 0, 0.3201, 0.25], ["Sn", "4c", 0, 0.4556, 0.25], ["Sn", "4c", 0, 0.7492, 0.25]], "relaxed_in": "r²SCAN", "before_relaxation": {"source": "a calculated one from the Materials Project", "space_group": "Cmcm", "cell": {"a": 4.548, "b": 18.758, "c": 4.61}, "sites": [["La", "4c", 0, 0.1125, 0.25], ["Rh", "4c", 0, 0.3209, 0.25], ["Sn", "4c", 0, 0.4556, 0.25], ["Sn", "4c", 0, 0.7489, 0.25]]}}, "values": {"formation_energy_eV_per_atom": -0.842, "energy_above_hull_meV_per_atom": 0, "cohesive_energy_eV_per_atom": 4.82, "band_gap_eV": 0.0, "states_at_fermi_level_per_eV_per_atom": 0.45, "unenhanced_sommerfeld_coefficient_mJ_per_K2_per_mol_of_atoms": 1.05, "density_g_per_cm3": 7.98, "volume_Å3_per_atom": 24.92, "magnetic_order": "none", "formation_energy_with_spin_orbit_eV_per_atom": -0.841, "band_gap_with_spin_orbit_eV": 0.0, "states_at_fermi_level_with_spin_orbit_per_eV_per_atom": 0.45, "dimensions_of_bonding": 3, "is_polar": false, "nearest_neighbours_Å": {"Rh–Sn": 2.55, "La–Sn": 3.46}, "neighbours": {"La": "10 Sn (2 at 3.46, 6 at 3.49 and 2 at 3.73 Å) and 4 Rh at 3.50 Å", "Rh": "5 Sn (1 at 2.55 and 4 at 2.65 Å) and 4 La at 3.50 Å", "Sn1": "1 Rh at 2.55 Å, 2 Sn at 2.85 Å and 6 La (4 at 3.49 and 2 at 3.73 Å)", "Sn2": "4 Rh at 2.65 Å, 4 Sn at 3.26 Å and 4 La (2 at 3.46 and 2 at 3.49 Å)"}, "lowest_mixture_of_other_formulas": [{"formula": "La5Rh4Sn10", "space_group": "P4/mbm", "share_of_atoms": 0.594, "formation_energy_eV_per_atom": -0.827, "structure_is_by_analogy": true}, {"formula": "La2Rh3Sn5", "space_group": "Ibam", "share_of_atoms": 0.312, "formation_energy_eV_per_atom": -0.789, "structure_is_from": "the Materials Project"}, {"formula": "LaRhSn", "space_group": "P-62m", "share_of_atoms": 0.094, "formation_energy_eV_per_atom": -0.937, "structure_is_from": "the Materials Project"}], "energy_above_that_mixture_meV_per_atom": -16}, "notes_on_the_results": {"notes": ["Another structure of this formula, one from the Materials Project in space group Cmcm too, lies 2 meV per atom below the crystal, which counts as a tie, and its volume is about 2% smaller.", "No lower state came from starting with parallel or opposed spins."]}, "run_times": {"relaxation_and_ground_state": ["r²SCAN single point, 8 runs (8 atoms): from 6 s (160 k-points, light settings) to 47 s (160 k-points, spin-polarised, light settings) on 4 vCPUs (AMD EPYC), summing to 2.7 min.", "r²SCAN single point, 4 runs (16 atoms, spin-polarised, light settings): from 20 s (80 k-points) to 1.8 min (144 k-points) on 16 vCPUs, summing to 3.2 min.", "r²SCAN relaxation (8 atoms, 216 k-points, 5 steps): 22 s on 16 vCPUs (AMD EPYC).", "r²SCAN single point with band energies (8 atoms, 280 k-points, bands at 214 k-points): 11 s on 16 vCPUs (AMD EPYC).", "r²SCAN single point with density of states (8 atoms, 100 k-points, 800-point k-mesh for the density of states): 13 s on 4 vCPUs (AMD EPYC).", "r²SCAN+SOC single point with density of states (8 atoms, 100 k-points, 800-point k-mesh for the density of states): 1.8 min on 16 vCPUs (AMD EPYC).", "Together these used 1.7 vCPU-hours."]}}